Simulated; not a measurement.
{"material": "amorphous Nb₀.₅Sn₀.₅O₁.₃₇N₀.₅₉ on GaN", "family": "amorphous insulators on GaN and silicon carbide", "design": {"channel": "GaN", "host": "Sn", "guest": "Nb", "share": 0.5, "nitrogen": 0.3}, "what": "one cell of amorphous Nb₀.₅Sn₀.₅O₁.₃₇N₀.₅₉", "formula": "Nb18Sn18N22O48", "method": "Quenched from the melt with the learned potential PET-MAD, which also gave the vibrations, and relaxed with its cell in r²SCAN (our DFT code). The gap with vibrations is from one snapshot, so its difference from the gap at rest is noisy. A gap is at Γ. It passes over one filled level for every 20 anions, and up to as many empty ones that are spread over fewer than ten atoms. The optical permittivity is from r²SCAN in VASP.", "check_against_measurements": {"summary": "Barriers for holes were compared with 18 photoemission values from three groups, mostly of simple oxides on GaN. A change of insulator within one group's values was 0.63 eV off, against 1.03 eV for predicting no change, but among the metal oxides alone it was hardly better than predicting no change. Barriers for electrons failed the same check (1.6 eV off, no better than no change), and oxynitrides, the interface's own dipole and the other properties are unchecked.", "properties": {"barrier for holes": {"bar": "missed, with an error in a change of 0.63 eV, where 0.5 was allowed and predicting no change gives 1.03", "least_change_taken_as_resolved": "0.65 eV"}}, "failed": {"barrier for electrons": "an error in a change of 1.63 eV, against a bar of 0.50 and 1.60 for predicting no change"}}, "known_limit": "Against 12 measured cases on GaN and SiC, ten of this method's conduction edges were within about 0.8 eV, as often high as low. MgO's was about 3 eV too low, and that of an oxide of Al and Ti 1.5 eV too high. So a change in the barrier for electrons between insulators was no better than predicting none.", "caveats": ["By our own rule, a cell is partly crystallised if its cations' strongest Bragg peak is over half a perfect crystal's. Glassy ones have 0.15 to 0.4 of it, and some lie between.", "The hybrid's gaps of these glasses can miss those of real films by about 2 eV either way. Silica's is 9.9 eV against a measured 8.9 (Afanas'ev and Stesmans, 2000), and MgO's barriers on GaN are 2.3 eV for holes and 0.1 for electrons, against a measured 1.2 and 2.8 (Supardan and colleagues, 2019)."], "quench_ps": 15.3, "partly_crystallised": false, "gap_ev": {"r2scan": 2.461, "hse06": 3.293, "dielectric_dependent_pbe0": 3.543, "dielectric_dependent_pbe0_with_vibrations": 3.507}, "cations": {"Nb": {"anions_around": 5.778, "median_bond_angstrom": 2.039}, "Sn": {"anions_around": 5.333, "median_bond_angstrom": 2.078}}, "largest_force_left_ev_angstrom": 0.049, "structure_from_learned_potential": {"lattice_angstrom": [[11.382, 0.0, 0.0], [0.0, 11.382, 0.0], [0.0, 0.0, 11.382]], "sites_fractional": [["O", 0.6026, 0.8739, 0.2264], ["Nb", 0.3467, 0.0687, 0.4275], ["Sn", 0.3581, 0.1286, 0.7468], ["Sn", 0.0663, 0.0017, 0.4403], ["Nb", 0.6963, 0.6966, 0.1919], ["Nb", 0.4445, 0.8124, 0.6639], ["O", 0.498, 0.1995, 0.8289], ["O", 0.5444, 0.6283, 0.1038], ["O", 0.6833, 0.8586, 0.5617], ["N", 0.4575, 0.8563, 0.493], ["O", 0.8501, 0.3258, 0.5396], ["O", 0.8223, 0.5721, 0.6267], ["O", 0.2634, 0.5018, 0.1437], ["Sn", 0.5389, 0.2065, 0.2681], ["N", 0.1659, 0.1647, 0.442], ["Sn", 0.7083, 0.6654, 0.5191], ["Nb", 0.98, 0.9863, 0.1067], ["Sn", 0.8346, 0.1336, 0.3205], ["Nb", 0.4827, 0.5063, 0.4401], ["Nb", 0.0041, 0.6615, 0.068], ["O", 0.4331, 0.2222, 0.1254], ["O", 0.8278, 0.0067, 0.1951], ["O", 0.8605, 0.7368, 0.4641], ["N", 0.0355, 0.6785, 0.7266], ["N", 0.9083, 0.5231, 0.3793], ["Nb", 0.3275, 0.3392, 0.1896], ["Sn", 0.7804, 0.2815, 0.6922], ["N", 0.6787, 0.7957, 0.0269], ["O", 0.0156, 0.0835, 0.2617], ["Sn", 0.0905, 0.2516, 0.2975], ["N", 0.525, 0.0587, 0.3731], ["O", 0.6483, 0.7173, 0.3547], ["O", 0.2109, 0.5154, 0.7913], ["O", 0.1655, 0.3391, 0.9246], ["O", 0.2414, 0.2574, 0.6915], ["Sn", 0.5029, 0.7471, 0.9756], ["N", 0.1927, 0.245, 0.1527], ["Sn", 0.1014, 0.3482, 0.7626], ["Sn", 0.2476, 0.3184, 0.5138], ["N", 0.2314, 0.9396, 0.4627], ["O", 0.0102, 0.8234, 0.0502], ["O", 0.7305, 0.1287, 0.611], ["N", 0.8237, 0.9626, 0.7501], ["Sn", 0.5641, 0.4535, 0.1163], ["Sn", 0.7048, 0.8628, 0.8495], ["O", 0.1308, 0.6016, 0.9932], ["N", 0.1228, 0.6643, 0.4609], ["O", 0.0185, 0.8647, 0.3205], ["N", 0.3662, 0.6179, 0.386], ["Sn", 0.2917, 0.7725, 0.4485], ["O", 0.4353, 0.5028, 0.8251], ["O", 0.3471, 0.6628, 0.9612], ["O", 0.8459, 0.972, 0.9856], ["N", 0.5468, 0.6188, 0.5912], ["O", 0.8561, 0.7196, 0.2017], ["N", 0.2981, 0.7279, 0.6452], ["O", 0.159, 0.9858, 0.0924], ["Nb", 0.2875, 0.5165, 0.9533], ["O", 0.4003, 0.4121, 0.0268], ["Nb", 0.2863, 0.8962, 0.1531], ["Sn", 0.8641, 0.5794, 0.8048], ["O", 0.6399, 0.1352, 0.1144], ["O", 0.9957, 0.1964, 0.7624], ["O", 0.6903, 0.5559, 0.8369], ["Nb", 0.9722, 0.8518, 0.7305], ["N", 0.4941, 0.3995, 0.2763], ["O", 0.6194, 0.0087, 0.9276], ["N", 0.4028, 0.405, 0.5306], ["O", 0.4095, 0.8757, 0.0479], ["O", 0.6722, 0.4914, 0.4378], ["O", 0.249, 0.7658, 0.2434], ["Nb", 0.9846, 0.7097, 0.3663], ["Sn", 0.2118, 0.5666, 0.3031], ["Nb", 0.9124, 0.0886, 0.857], ["O", 0.402, 0.9555, 0.7268], ["O", 0.0551, 0.6165, 0.2242], ["N", 0.7245, 0.5186, 0.1958], ["O", 0.8362, 0.7526, 0.8001], ["O", 0.9167, 0.0981, 0.4725], ["N", 0.9981, 0.1228, 0.0067], ["N", 0.9726, 0.915, 0.5791], ["O", 0.6317, 0.3736, 0.6911], ["O", 0.3411, 0.9991, 0.2567], ["N", 0.7677, 0.1942, 0.8532], ["Nb", 0.5668, 0.5178, 0.7368], ["Nb", 0.1681, 0.6159, 0.657], ["Nb", 0.7834, 0.4296, 0.3258], ["Sn", 0.945, 0.4691, 0.5461], ["N", 0.5526, 0.7687, 0.8016], ["O", 0.6318, 0.3436, 0.0004], ["O", 0.8922, 0.5841, 0.9796], ["O", 0.9163, 0.2937, 0.2871], ["N", 0.1136, 0.4387, 0.5991], ["O", 0.3643, 0.2215, 0.3429], ["Nb", 0.8045, 0.9907, 0.5702], ["Nb", 0.591, 0.909, 0.3956], ["N", 0.202, 0.3919, 0.3451], ["O", 0.2733, 0.0898, 0.8918], ["Nb", 0.618, 0.191, 0.9379], ["O", 0.3891, 0.133, 0.5732], ["Sn", 0.1706, 0.1732, 0.9959], ["Sn", 0.6836, 0.9664, 0.0939], ["O", 0.0438, 0.9603, 0.8242], ["O", 0.744, 0.9912, 0.4022], ["O", 0.922, 0.415, 0.7624], ["O", 0.7042, 0.2548, 0.322]]}, "structure_after_r2scan": {"lattice_angstrom": [[11.521, 0.088, -0.016], [0.088, 11.175, -0.1], [-0.016, -0.1, 11.372]], "sites_fractional": [["O", 0.607, 0.869, 0.2211], ["Nb", 0.3522, 0.0634, 0.4222], ["Sn", 0.3644, 0.1275, 0.7407], ["Sn", 0.0699, 0.005, 0.455], ["Nb", 0.7016, 0.6962, 0.1931], ["Nb", 0.4576, 0.808, 0.6551], ["O", 0.5004, 0.2033, 0.8247], ["O", 0.5479, 0.6309, 0.1046], ["O", 0.6748, 0.8518, 0.5663], ["N", 0.4553, 0.868, 0.4862], ["O", 0.8428, 0.3244, 0.5544], ["O", 0.8052, 0.5749, 0.6477], ["O", 0.2578, 0.4977, 0.137], ["Sn", 0.5394, 0.2086, 0.2652], ["N", 0.1659, 0.1646, 0.4363], ["Sn", 0.7075, 0.6629, 0.5209], ["Nb", 0.976, 0.9966, 0.0973], ["Sn", 0.8353, 0.1292, 0.3217], ["Nb", 0.4803, 0.5106, 0.4379], ["Nb", 0.0064, 0.6609, 0.0781], ["O", 0.4323, 0.2182, 0.1179], ["O", 0.8258, 0.0061, 0.1917], ["O", 0.8607, 0.7406, 0.4826], ["N", 0.0547, 0.6938, 0.7076], ["N", 0.9021, 0.5212, 0.4043], ["Nb", 0.3258, 0.3324, 0.1818], ["Sn", 0.7397, 0.2682, 0.6766], ["N", 0.6842, 0.7933, 0.0232], ["O", 0.0123, 0.0815, 0.252], ["Sn", 0.0903, 0.251, 0.2917], ["N", 0.5254, 0.0566, 0.3597], ["O", 0.6494, 0.7151, 0.3561], ["O", 0.216, 0.5185, 0.7902], ["O", 0.1771, 0.34, 0.9243], ["O", 0.2474, 0.2569, 0.6858], ["Sn", 0.5068, 0.7467, 0.9745], ["N", 0.1919, 0.2411, 0.1477], ["Sn", 0.1143, 0.3543, 0.7631], ["Sn", 0.2425, 0.3229, 0.5072], ["N", 0.2328, 0.9412, 0.4739], ["O", 0.0007, 0.8265, 0.0601], ["O", 0.7129, 0.1144, 0.5957], ["N", 0.8197, 0.9561, 0.7468], ["Sn", 0.5655, 0.4551, 0.1195], ["Sn", 0.7099, 0.8575, 0.8487], ["O", 0.1282, 0.6051, 0.9922], ["N", 0.1302, 0.6619, 0.4578], ["O", 0.0181, 0.8621, 0.3448], ["N", 0.3699, 0.6278, 0.3711], ["Sn", 0.2926, 0.7731, 0.4554], ["O", 0.4356, 0.518, 0.8224], ["O", 0.3467, 0.6694, 0.9673], ["O", 0.844, 0.9865, 0.9819], ["N", 0.5437, 0.6284, 0.5873], ["O", 0.8565, 0.7221, 0.2164], ["N", 0.3134, 0.7259, 0.6411], ["O", 0.1579, 0.988, 0.0752], ["Nb", 0.2873, 0.5206, 0.9554], ["O", 0.4059, 0.4178, 0.0246], ["Nb", 0.2802, 0.8885, 0.1368], ["Sn", 0.8474, 0.5717, 0.8306], ["O", 0.6388, 0.138, 0.1143], ["O", 0.0035, 0.2047, 0.7665], ["O", 0.6831, 0.5434, 0.8618], ["Nb", 0.9766, 0.8518, 0.7374], ["N", 0.4927, 0.3988, 0.2746], ["O", 0.6194, 0.0083, 0.9257], ["N", 0.395, 0.4121, 0.5216], ["O", 0.4162, 0.8814, 0.0465], ["O", 0.6669, 0.4891, 0.4424], ["O", 0.229, 0.7514, 0.205], ["Nb", 0.9815, 0.7063, 0.3772], ["Sn", 0.2135, 0.5717, 0.2959], ["Nb", 0.9151, 0.1002, 0.8524], ["O", 0.4232, 0.9547, 0.7265], ["O", 0.0454, 0.6054, 0.2324], ["N", 0.7257, 0.5155, 0.2026], ["O", 0.8558, 0.7482, 0.8226], ["O", 0.9128, 0.0953, 0.4727], ["N", 0.997, 0.1384, 0.001], ["N", 0.9751, 0.9242, 0.5891], ["O", 0.6128, 0.3853, 0.6829], ["O", 0.3263, 0.9765, 0.2603], ["N", 0.7626, 0.1984, 0.8411], ["Nb", 0.5657, 0.5378, 0.7421], ["Nb", 0.1784, 0.6147, 0.6488], ["Nb", 0.7861, 0.4272, 0.3349], ["Sn", 0.9371, 0.4689, 0.5749], ["N", 0.5633, 0.7534, 0.7986], ["O", 0.6334, 0.3419, 0.0045], ["O", 0.8905, 0.5776, 0.0015], ["O", 0.9162, 0.2925, 0.2908], ["N", 0.1126, 0.4358, 0.5965], ["O", 0.3638, 0.2161, 0.335], ["Nb", 0.8048, 0.9765, 0.5675], ["Nb", 0.5913, 0.9055, 0.3912], ["N", 0.2031, 0.3928, 0.3368], ["O", 0.2751, 0.0855, 0.8797], ["Nb", 0.6176, 0.1901, 0.9347], ["O", 0.3951, 0.1303, 0.5671], ["Sn", 0.1723, 0.168, 0.9882], ["Sn", 0.6833, 0.9662, 0.0924], ["O", 0.0426, 0.964, 0.8339], ["O", 0.745, 0.9786, 0.4002], ["O", 0.9471, 0.4405, 0.7673], ["O", 0.7049, 0.2522, 0.3291]]}, "run_times": ["r²SCAN and HSE06 on the channel's crystal in our DFT code (4 atoms): 11 s on 16 vCPUs (Intel Xeon).", "melt, quench and vibrations of the glass with PET-MAD, 6 runs (106 atoms): 1,125 to 1,797 s each on 4 vCPUs (AMD EPYC, Intel Xeon).", "r²SCAN relaxation of the glass in our DFT code, 6 runs (106 atoms): 286 to 927 s each on 16 vCPUs (AMD EPYC, Intel Xeon).", "levels of the glass in our DFT code, once with HSE06 and twice with dielectric-dependent PBE0, 6 runs (106 atoms): 272 to 722 s each on 16 vCPUs (AMD EPYC, Intel Xeon).", "melt and quench of the insulator on the channel with PET-MAD, 10 runs (288 atoms): 633 to 1,055 s each on 16 vCPUs (AMD EPYC, Intel Xeon).", "r²SCAN relaxation of the stack in our DFT code, 10 runs (378 atoms): 622 to 1,658 s each on 16 vCPUs (AMD EPYC, Intel Xeon)."]}